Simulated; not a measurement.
{"formula": "Na3PrI6", "space_group": "C2", "property": "effective masses", "method": {"name": "r²SCAN+rVV10 without spin–orbit coupling or phonons, as the bare bands' conductivity masses, averaged over each edge's carriers at 300 K", "program": "Our DFT code and BoltzTraP2 26.3.1", "known_error": "We have no test with 4f electrons in the core, and in our tests against HSE06 with spin–orbit coupling, r²SCAN's mean masses were 8% off for the electrons of 12 semiconductors and 13% off for the holes of nine, which were mostly too light."}, "notes": ["A carrier's mass is the harmonic mean over directions.", "The distance to the next band is the least at one k-point, among the states within 0.1 eV of the edge.", "Spin–orbit coupling on its heavy atoms can change the masses markedly.", "Real 4f levels, which are left out, can lie within the gap, and then take the place of a band edge.", "Coordinates of k are in the reciprocal axes of the conventional cell.", "The remaining notes are on the crystal's structure and ground state.", "Pr is calculated as trivalent, with its 4f electrons held in the core, so their moment and levels are left out. Its PAW file is pslibrary's, regenerated with an added f projector that was set by agreement with VASP.", "The gap in r²SCAN+rVV10 is usually too narrow, but the 4f levels that are left out, above all Pr's and Tb's, can really lie inside a wide gap, and make the real one narrower still.", "With spin–orbit coupling a gap in r²SCAN+rVV10 is usually too narrow, so it needn't be nearer the real one than the gap without.", "The ground state's values with spin–orbit coupling are our DFT code's without it, plus the changes that VASP finds in r²SCAN, since our DFT code can't add it with our PAW files that hold 4f electrons in the core."], "caution": "Some of these results are doubtful; see the notes after them.", "structure": {"cell": {"a": 7.823, "b": 13.541, "c": 7.745, "beta": 109.9}, "sites": [["Na", "2a", 0, 0, 0], ["Na", "2a", 0, 0.3349, 0], ["Na", "2b", 0, 0.8352, 0.5], ["Pr", "2a", 0, 0.6665, 0], ["I", "4c", 0.2472, 0.8312, 0.2511], ["I", "4c", 0.2463, 0.6682, 0.7523], ["I", "4c", 0.2489, 0.5028, 0.2494]], "relaxed_in": "r²SCAN+rVV10", "starting_structure": "a calculated one, made by putting other elements into a structure from the Materials Project or the Crystallography Open Database and relaxing it with the learned potential PET-OMat"}, "values": {"electron_mass_mₑ": 1.5, "electron_masses_by_direction_mₑ": {"at 5° from the normal to the bc plane": 1.3, "at 5° from c": 1.6, "along b": 1.7}, "electron_density_of_states_mass_mₑ": 3.2, "effective_density_of_conduction_states_at_300_K_per_cm3": 1.5e+20, "conduction_bottom_at": "zone-boundary point k = (0.5, 0.5, −0.5)", "distance_to_the_next_conduction_band_eV": 0.03, "hole_mass_mₑ": 1.6, "hole_masses_by_direction_mₑ": {"at 2° from the normal to the ab plane": 0.89, "at 2° from a": 2.4, "along b": 3.3}, "hole_density_of_states_mass_mₑ": 2.2, "effective_density_of_valence_states_at_300_K_per_cm3": 8.3e+19, "valence_top_at": "Γ", "distance_to_the_next_valence_band_eV": 0.0}, "ground_state": {"method": "r²SCAN+rVV10", "program": "our DFT code", "energy_above_hull_meV_per_atom": 28, "magnetic_order_without_4f_moments": "none"}, "notes_on_the_results": {"notes": ["HSE06 puts the conduction bottom at zone-boundary point k = (0, 1, 0), so the electrons' masses may differ from these.", "The remaining notes are on the crystal's structure and ground state.", "The ground state's band edges weren't searched for again with spin–orbit coupling, so its gap with that may be too wide."]}, "run_times": {"this_property": ["Our DFT code, r²SCAN+rVV10 single point with band energies, 6 runs (10 atoms, 3×3×3 k-mesh): from 8 s (bands at 71 k-points) to 74 s (bands at 320 k-points) on 16 vCPUs, summing to 3.2 min.", "BoltzTraP2, band interpolation and Boltzmann transport (10 atoms, 9 bands, 624 irreducible k-points): 32 s on 4 vCPUs (AMD EPYC).", "Together these used 53 vCPU-minutes."]}}